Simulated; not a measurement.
{"formula": "TiZnSn", "space_group": "Amm2", "property": "Mössbauer parameters", "of": {"nucleus": "119Sn"}, "method": {"name": "r²SCAN", "program": "dft", "known_error": "In our tests its isomer shifts missed 27 measured ones by 0.12 mm/s on average, and its splittings were typically a quarter off, and too large for tin(II)."}, "notes": ["The parameters are for atoms at rest. Velocities are for the γ ray of 23.87 keV. The splitting has the sign of eQVzz, for the excited level's tabulated quadrupole moment Q of −132 mb (Stone, IAEA, INDC(NDS)-0833, 2021). A site's number counts its element's sites in the structure's order.", "The isomer shift is against CaSnO₃ or SnO₂, from the density at the nucleus by a straight line that is fitted to the measured shifts of 27 sites. How well it ranks similar crystals hasn't been tested.", "Spin–orbit coupling is left out, which can move the gradients at and beside Sn. In our tests it moved some heavy elements' by next to nothing, and Bi's in Bi₂Se₃ by over half."], "structure": {"cell": {"a": 4.119, "b": 4.06, "c": 12.694}, "sites": [["Ti", "2a", 0, 0, 0], ["Ti", "2a", 0, 0, 0.3077], ["Zn", "2a", 0, 0, 0.6441], ["Zn", "2b", 0.5, 0, 0.4871], ["Sn", "2b", 0.5, 0, 0.1497], ["Sn", "2b", 0.5, 0, 0.8419]], "relaxed_in": "r²SCAN", "starting_structure": "a calculated one from the Alexandria database"}, "values": {"sites": {"Sn1": {"isomer_shift_mm_per_s": 1.88, "quadrupole_splitting_mm_per_s": -1.82, "Vzz_1e21_V_per_m2": 20.8, "asymmetry": 0.59, "Vzz_axis": "along b"}, "Sn2": {"isomer_shift_mm_per_s": 1.76, "quadrupole_splitting_mm_per_s": 1.29, "Vzz_1e21_V_per_m2": -14.2, "asymmetry": 0.79, "Vzz_axis": "along a"}}, "mean_isomer_shift_mm_per_s": 1.82}, "ground_state": {"method": "r²SCAN", "program": "dft", "energy_above_hull_meV_per_atom": 74, "magnetic_order": "none"}, "notes_on_the_results": {"notes": ["By Löwdin's projections, Sn1's valence shell holds 1.53 s and 3.34 p electrons, of which the p orbital along the axis of Vzz holds 1.01 electrons, and the two across it 1.16 each on average; Sn2's valence shell holds 1.46 s and 3.31 p electrons, of which the p orbital along the axis of Vzz holds 1.20 electrons, and the two across it 1.05 each on average. These counts move charge from anions to cations, so they compare only between sites with like neighbours, and to about 0.03 electron. In our tests an imbalance of under 0.2 electron followed the gradient poorly. In a few test crystals an s electron was worth about +3.6 mm/s of shift, and a p electron −0.4."]}, "run_times": {"this_property": ["r²SCAN single point with electric field gradients (6 atoms, 3,900 k-points): 44 s on 16 vCPUs (Intel Xeon).", "r²SCAN single point with electric field gradients (6 atoms, 1,728 k-points): 1.9 min on 4 vCPUs (Intel Xeon).", "r²SCAN single point (6 atoms, 768 k-points): 39 s on 4 vCPUs (Intel Xeon).", "Together these used 22 vCPU-minutes."]}}